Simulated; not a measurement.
{"formula": "Cs3U3SnS8", "space_group": "R-3m", "property": "Bader charges", "method": {"name": "r²SCAN+rVV10, with Bader's analysis of the density", "program": "our DFT code", "known_error": "In our tests on over 100 crystals, our DFT code's and VASP's mean charges of an element differed by 0.01 e in the median, and by about 0.3 e at most, in perchlorates, where our DFT code's match a calculation with all the electrons."}, "notes": ["Sites are numbered by element in the order of the structure's list, and are given only where an element's atoms differ by 0.05 e or more.", "A Bader charge is not an oxidation state: in a salt it's usually smaller, and in an alloy it also counts how the atoms share the space.", "Our own script averages the atoms' charges, and gives any maximum of the density on a bond between two like atoms of a non-metal or metalloid to those atoms.", "Electrons between the atoms, as in an electride, count as an atom's unless the density has a maximum there.", "The values leave out spin–orbit coupling.", "The remaining notes are on the crystal's structure and ground state.", "A partly filled 5f shell has several states in r²SCAN, and a calculation can end in one that is up to 0.1 eV per atom above the lowest, with another gap and another ranking of the magnetic orders.", "The ground state's moments on uranium are the spins alone, without the orbital moments that spin–orbit coupling brings. The real moments on uranium, and their order, may be quite different, or they may vanish.", "r²SCAN puts the filled 5f levels of uranium too high and the empty ones too low, which can close a gap, and then makes its magnetic order unreliable.", "r²SCAN+rVV10 can give a metal moments that are too large, or that the real one lacks, and can choose the wrong order."], "caution": "The crystal's structure or ground state is in some doubt; see the notes after the results.", "values": {"mean_charges_e": {"Cs": 0.81, "U": 2.05, "Sn": 1.06, "S": -1.2}, "charges_of_unlike_sites_e": {"S1": -1.27, "S2": -1.18}, "mean_basin_volumes_Å3": {"Cs": 37.6, "U": 20.6, "Sn": 22.6, "S": 32.2}}, "structure": {"cell": {"a": 8.244, "c": 23.975}, "sites": [["Cs", "9d", 0.5, 0, 0.5], ["U", "9e", 0.5, 0, 0], ["Sn", "3a", 0, 0, 0], ["S", "6c", 0, 0, 0.2727], ["S", "18h", 0.1586, 0.8414, 0.6066]], "relaxed_in": "r²SCAN+rVV10", "starting_structure": "a calculated one from the Alexandria database"}, "ground_state": {"method": "r²SCAN+rVV10", "program": "our DFT code", "energy_above_hull_meV_per_atom": 24, "magnetic_order": "ferromagnetic", "kind_of_order_is_decided_in_this_method": false}, "notes_on_the_results": {"notes": ["The basins leave out 3% of the cell, where the density is under 0.001 electrons per bohr³.", "The remaining notes are on the crystal's structure and ground state.", "The magnetic order is undecided, since the lowest states are too close to rank with confidence."]}, "run_times": {"this_property": ["Our DFT code, r²SCAN+rVV10 single point with Bader charges (15 atoms, 6×6×6 k-mesh, spin-polarised): 2.5 min on 16 vCPUs (Intel Xeon)."]}}